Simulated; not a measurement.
{"formula": "Cu3Mn4O12", "space_group": "Immm", "property": "electric field gradients and quadrupole couplings", "method": {"name": "r²SCAN+U (U = 3 eV on Cu and 1.7 eV on Mn)", "program": "dft", "known_error": "In our tests on 74 crystals, none a known magnet or with a U, 83 quadrupole couplings lay typically 10% from the measured ones, but small ones can be far off, and in four salts with nearly degenerate d orbitals Fe's Mössbauer splittings were mostly 1.6 to 3 times too large."}, "notes": ["The gradients are for atoms at rest. Vzz is the tensor's principal value of largest size. A coupling is the size of eQVzz/h, for the isotope's tabulated quadrupole moment Q (Stone, IAEA, INDC(NDS)-0833, 2021). A site's number counts its element's sites in the structure's order.", "The remaining notes are on the crystal's structure and ground state.", "r²SCAN+U can choose the wrong magnetic order, or give one to a crystal that really has none.", "With a U, an order of the d orbitals can distort a crystal far more than it really does."], "caution": "Some of these results are doubtful; see the notes after them.", "structure": {"cell": {"a": 7.034, "b": 7.153, "c": 7.163}, "sites": [["Cu", "2a", 0, 0, 0], ["Cu", "2b", 0, 0.5, 0.5], ["Cu", "2c", 0.5, 0.5, 0], ["Mn", "8k", 0.25, 0.25, 0.25], ["O", "8l", 0, 0.3127, 0.3084], ["O", "8m", 0.1886, 0, 0.3205], ["O", "8n", 0.1839, 0.1829, 0]], "relaxed_in": "r²SCAN+U (U = 3 eV on Cu and 1.7 eV on Mn)", "starting_structure": "a calculated one from the Alexandria database"}, "values": {"sites": {"Cu1": {"Vzz_1e21_V_per_m2": -13.5, "asymmetry": 0.02, "Vzz_axis": "along c", "isotope": "63Cu", "quadrupole_coupling_size_MHz": 72.0, "highest_NQR_line_MHz": 36.0}, "Cu2": {"Vzz_1e21_V_per_m2": -11.3, "asymmetry": 0.0, "Vzz_axis": "along a", "isotope": "63Cu", "quadrupole_coupling_size_MHz": 60.1, "highest_NQR_line_MHz": 30.0}, "Cu3": {"Vzz_1e21_V_per_m2": -14.5, "asymmetry": 0.03, "Vzz_axis": "along b", "isotope": "63Cu", "quadrupole_coupling_size_MHz": 77.0, "highest_NQR_line_MHz": 38.5}, "Mn": {"Vzz_1e21_V_per_m2": -4.13, "asymmetry": 0.03, "isotope": "55Mn", "quadrupole_coupling_size_MHz": 33.0, "highest_NQR_line_MHz": 9.89}, "O1": {"Vzz_1e21_V_per_m2": -8.49, "asymmetry": 0.8, "isotope": "17O", "quadrupole_coupling_size_MHz": 5.25, "highest_NQR_line_MHz": 1.44}, "O2": {"Vzz_1e21_V_per_m2": -13.3, "asymmetry": 0.1, "isotope": "17O", "quadrupole_coupling_size_MHz": 8.25, "highest_NQR_line_MHz": 2.47}, "O3": {"Vzz_1e21_V_per_m2": -14.0, "asymmetry": 0.13, "isotope": "17O", "quadrupole_coupling_size_MHz": 8.69, "highest_NQR_line_MHz": 2.6}}}, "ground_state": {"method": "r²SCAN+U", "program": "dft", "energy_above_hull_meV_per_atom": 78, "magnetic_order": "ferrimagnetic"}, "notes_on_the_results": {"notes": ["By Löwdin's projections, Cu1's d orbitals hold 9.19 electrons, and dxy + dx²−y² − (dxz + dyz)/2 − dz² is −0.70, with z along the axis of Vzz; Cu2's d orbitals hold 9.26 electrons, and dxy + dx²−y² − (dxz + dyz)/2 − dz² is −0.64, with z along the axis of Vzz; Cu3's d orbitals hold 9.19 electrons, and dxy + dx²−y² − (dxz + dyz)/2 − dz² is −0.70, with z along the axis of Vzz. These counts move charge from anions to cations, so they compare only between sites with like neighbours, and to about 0.03 electron. A positive imbalance makes Vzz more positive, but uneven p orbitals, which aren't counted, often outweigh it.", "At Mn, O1, O2 and O3, a coarser mesh of k-points may change the gradient by up to a quarter, or by 0.04 × 10²¹ V/m² where it is small.", "The gradients are those of the magnetic state, whose order, uneven filling of the orbitals or slight distortion can give a site a gradient or an asymmetry that the structure's symmetry forbids. Where it makes a site's atoms differ, the largest is given. Vzz runs from −4.13 to −3.37 at Mn. An NQR line leaves out the hyperfine field of that order, which would split it.", "The remaining notes are on the crystal's structure and ground state.", "The crystal's relaxation began in space group Im-3 with 19 atoms in the primitive cell, and didn't keep that symmetry.", "The electrons with a U may settle in several states, and this is the lowest that a search found in this cell.", "The crystal comes out as a metal with its U, which suits insulators: a U favours moments, and an order of charges or orbitals that would open a gap can be missed."]}, "run_times": {"this_property": ["r²SCAN+U single point with electric field gradients, 2 runs (19 atoms, spin-polarised): 1.7 min (500 k-points) and 2.1 min (1,210 k-points) on 16 vCPUs (AMD EPYC).", "r²SCAN+U single point (19 atoms, 8×8×8 k-mesh, spin-polarised): 86 s on 16 vCPUs (AMD EPYC).", "Together these used 84 vCPU-minutes."]}}